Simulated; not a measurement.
{"formula": "PbB4O7", "space_group": "Pmn2_1", "property": "relaxed structure and ground state", "method": {"name": "vdW-DF3-opt2", "program": "VASP 6.6.1", "in_general": "The crystal is relaxed with density functional theory in VASP, a plane-wave PAW code, using vdW-DF3-opt2, a nonlocal van der Waals functional, with spin. DFT starts from a learned potential's guess (PET-MAD or PET-OMat) where that lies near the starting structure, and from the starting structure too where the guess goes far. A few collinear magnetic orders are tried wherever a moment survives, and the relaxation keeps the starting symmetry unless such an order lowers it. All this is at 0 K, for perfectly ordered crystals, without zero-point energy, spin–orbit coupling or a Hubbard U. VASP gives the energies, forces and stresses, and our own optimiser moves the atoms and the cell, with the stress corrected for the finite cutoff.", "caveats": ["Spin–orbit coupling, which is left out, may narrow this gap. In our tests on 186 insulators with lead, pooled over methods from PBE and r²SCAN to hybrids and G₀W₀, it took 0.3 eV off the gap in the median, and up to 1.4."]}, "values": {"volume_Å3_per_atom": 8.6, "density_g_per_cm3": 5.83, "formation_energy_eV_per_atom": -2.415, "band_gap_eV": 4.22, "least_direct_gap_eV": 4.89, "magnetic_order": "none"}, "structure": {"cell": {"a": 10.864, "b": 4.465, "c": 4.257}, "sites": [["Pb", "2a", 0, 0.1989, 0], ["B", "4b", 0.1219, 0.6742, 0.5018], ["B", "4b", 0.2486, 0.823, 0.976], ["O", "2a", 0, 0.7671, 0.3942], ["O", "4b", 0.1362, 0.7288, 0.836], ["O", "4b", 0.1435, 0.3594, 0.4281], ["O", "4b", 0.2205, 0.8702, 0.3316]], "relaxed_in": "vdW-DF3-opt2", "starting_structure": "a measured one from the Crystallography Open Database", "before_relaxation": {"space_group": "Pmn2_1", "cell": {"a": 10.86, "b": 4.463, "c": 4.251}, "sites": [["Pb", "2a", 0, 0.1984, 0], ["B", "4b", 0.1224, 0.675, 0.4932], ["B", "4b", 0.2479, 0.82, 0.9652], ["O", "2a", 0, 0.765, 0.3842], ["O", "4b", 0.1361, 0.73, 0.8252], ["O", "4b", 0.1448, 0.362, 0.4182], ["O", "4b", 0.2195, 0.872, 0.3182]]}}, "measured": ["Measured at 293 K: a = 10.860 Å, b = 4.463 Å and c = 4.251 Å (Corker and Glazer, Acta Crystallographica B, 1996; COD 2101476). The relaxed volume is 0.2% larger. In the measured cell, the relaxed fractional coordinates put every atom within 0.05 Å of its measured place."], "notes_on_the_results": {"notes": ["Relaxed PbB₄O₇: space group Pmn2_1, 24 atoms in the primitive cell, 8.60 Å³ per atom, 5.83 g/cm³", "Neighbours: Pb has 10 O at 2.50 to 3.04 Å [5 more O at 3.14 to 3.22 Å]. B1 and B2 have 4 O at 1.42 to 1.56 Å. O1 has 2 B at 1.46 Å (130° apart) and 1 Pb at 2.56 Å. O2 has 2 B at 1.42 and 1.45 Å (124° apart) and 2 Pb at 2.66 and 2.88 Å. O3 has 2 B at 1.44 and 1.46 Å (130° apart) and 2 Pb at 2.50 and 2.98 Å. O4 has 3 B (1 at 1.54 and 2 at 1.56 Å). The shortest Pb–B distance is 3.18 Å.", "Formation energy: −2.415 eV per atom, from fcc Pb (space group Fm-3m), α-rhombohedral B (space group R-3m) and O₂ molecules.", "Magnetism: no moments survive from a start with parallel spins.", "Band gap (vdW-DF3-opt2): 4.22 eV, indirect, from the zone-boundary point k = (0, 0.5, 0) to Γ. The least direct gap is 4.89 eV, at Γ. Spin–orbit coupling, which is left out, may narrow this gap. In our tests on 186 insulators with lead, pooled over methods from PBE and r²SCAN to hybrids and G₀W₀, it took 0.3 eV off the gap in the median, and up to 1.4. Here k is in the reciprocal axes of the conventional cell."]}, "run_times": {"this_calculation": ["VASP, vdW-DF3-opt2 single point, 2 runs (24 atoms): 61 s (100 k-points) and 63 s (24 k-points, spin-polarised, light settings) on 32 vCPUs (Intel Xeon).", "The learned potential PET-OMat, finite-difference Hessian to precondition DFT's relaxation (24 atoms): 11 s on 4 vCPUs (Intel Xeon).", "VASP, vdW-DF3-opt2 relaxation (24 atoms, 24 k-points, 3 steps): 2.5 min on 32 vCPUs (AMD EPYC).", "VASP, vdW-DF3-opt2 single point with band energies (24 atoms, 60 k-points, bands at 95 k-points): 2.7 min on 32 vCPUs (Intel Xeon).", "Together these used 3.9 vCPU-hours."]}}